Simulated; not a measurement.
{"formula": "C4H9N3O6", "space_group": "P1", "property": "spin–orbit splittings at the band edges", "method": {"name": "r²SCAN with spin–orbit coupling", "program": "dft", "known_error": "In our tests on 11 semiconductors with no atom heavier than tellurium, r²SCAN's split-off energies were typically 5% under the measured ones (in Carrier and Wei, arXiv:cond-mat/0403409), while its gaps are usually too narrow, and its spin splittings have had only one test against measurement (Sakano et al., arXiv:1205.3005)."}, "notes": ["The bands, and so the gap, were made self-consistent with spin–orbit coupling, with no atom moved.", "Coordinates of k are in the reciprocal axes of the conventional cell.", "The remaining notes are on the crystal's structure and ground state.", "In a crystal of molecules, the gap in r²SCAN+rVV10 was typically 35 to 45% narrower than by G₀W₀ in our tests."], "structure": {"cell": {"a": 5.327, "b": 8.003, "c": 10.055, "alpha": 98.39, "beta": 103.53, "gamma": 103.52}, "sites": [["C", "1a", 0, 0, 0], ["C", "1a", 0.0212, 0.7098, 0.0608], ["C", "1a", 0.1048, 0.9089, 0.113], ["C", "1a", 0.144, 0.6588, 0.9445], ["C", "1a", 0.5153, 0.5232, 0.6789], ["C", "1a", 0.5347, 0.2332, 0.5625], ["C", "1a", 0.6226, 0.4316, 0.5717], ["C", "1a", 0.6853, 0.1789, 0.6893], ["H", "1a", -0.0103, 0.4928, 0.1549], ["H", "1a", 0.0568, 0.6817, 0.2665], ["H", "1a", 0.0131, 0.9377, 0.1972], ["H", "1a", 0.1119, 0.1954, 0.9014], ["H", "1a", 0.1453, 0.222, 0.4587], ["H", "1a", 0.1676, 0.0344, 0.512], ["H", "1a", 0.1826, 0.2111, 0.6276], ["H", "1a", 0.302, 0.6322, 0.2071], ["H", "1a", 0.3228, 0.9594, 0.155], ["H", "1a", 0.3717, 0.1689, 0.0338], ["H", "1a", 0.3675, 0.5184, 0.8883], ["H", "1a", 0.3389, 0.7143, 0.7216], ["H", "1a", 0.4396, 0.7072, 0.567], ["H", "1a", 0.5545, 0.4619, 0.4692], ["H", "1a", 0.5809, 0.1659, 0.4721], ["H", "1a", 0.6473, 0.0262, 0.8262], ["H", "1a", 0.8422, 0.4767, 0.6065], ["H", "1a", 0.8031, 0.6634, 0.018], ["O", "1a", 0.0254, 0.8144, 0.426], ["O", "1a", 0.0711, 0.3413, 0.3279], ["O", "1a", 0.1095, 0.7213, 0.8404], ["O", "1a", 0.2857, 0.5477, 0.9696], ["O", "1a", 0.5102, 0.4623, 0.7865], ["O", "1a", 0.5358, 0.0691, 0.7407], ["O", "1a", 0.6452, 0.6551, 0.2851], ["O", "1a", 0.6523, 0.8503, 0.4623], ["O", "1a", 0.7326, 0.1094, 0.2819], ["O", "1a", 0.7466, 0.2868, 0.1373], ["O", "1a", 0.7551, 0.9494, 0.9351], ["O", "1a", 0.9317, 0.2353, 0.7304], ["N", "1a", 0.0988, 0.6238, 0.1786], ["N", "1a", 0.1739, 0.1347, 0.9802], ["N", "1a", 0.2394, 0.1708, 0.5398], ["N", "1a", 0.4204, 0.6563, 0.6517], ["N", "1a", 0.7704, 0.7742, 0.3918], ["N", "1a", 0.8478, 0.2447, 0.2487]], "relaxed_in": "r²SCAN+rVV10", "starting_structure": "a measured one from the Crystallography Open Database"}, "values": {"r²SCAN_gap_without_the_coupling_eV": 4.09, "r²SCAN_gap_with_the_coupling_eV": 4.09, "valence_top_at": "Γ", "conduction_bottom_at": "zone-boundary point k = (0, 0.5, −0.5)", "valence_spin_splitting_meV": 0, "valence_spin_splitting_coefficient_α_eV_Å": "under 0.05", "conduction_spin_splitting_meV": 0, "conduction_spin_splitting_coefficient_α_eV_Å": "under 0.05"}, "ground_state": {"method": "r²SCAN+rVV10", "program": "dft", "energy_above_hull_meV_per_atom": 282, "magnetic_order": "none"}, "notes_on_the_results": {"notes": ["Without the coupling, neither edge is a threefold level that lies clear of the other bands, so no split-off energy is given.", "Spins at the valence edge: the band's two branches lie within 1 meV of each other. Near Γ they have no splitting that is linear in k, or one with a coefficient under 0.05 eV Å.", "Spins at the conduction edge: the band's two branches lie within 1 meV of each other. Near the zone-boundary point k = (0, 0.5, −0.5) they have no splitting that is linear in k, or one with a coefficient under 0.05 eV Å.", "The remaining notes are on the crystal's structure and ground state.", "Its volume ends 5% smaller than in the measured structure from which it began. The calculation leaves out thermal and zero-point expansion."]}, "run_times": {"this_property": ["r²SCAN single point, 2 runs (44 atoms): 6 s (24 k-points) and 24 s (112 k-points) on 16 vCPUs.", "r²SCAN single point with band energies, 2 runs (44 atoms, 24 k-points): 19 s (bands at 55 k-points) and 40 s (bands at 113 k-points) on 16 vCPUs (AMD EPYC).", "r²SCAN+SOC single point with band energies (44 atoms, 24 k-points, with a search for the band edges over many further k-points): 1.9 min on 16 vCPUs (AMD EPYC).", "Together these used 53 vCPU-minutes."]}}